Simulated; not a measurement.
{"material": "amorphous As₃₁Ge₁₇Se₂₉Te₂₃", "nominal_atomic_percent": {"As": 31.0, "Ge": 17.0, "Se": 29.0, "Te": 23.0}, "how_its_cells_were_made": "A learned potential (a NEP) cooled 6 melts of about 100 atoms (starting temperature 1200 K) at 0.7 K/ps, under 0.3 GPa, and another, PET-MAD, annealed them. VASP, in r²SCAN+rVV10 without spin, then relaxed each glass's atoms and volume at 0 K. The melts were cooled under a load, which was chosen to bring six trial glasses near their measured densities. So fast a quench leaves more disorder than a real glass has, and the composition may really crystallise or unmix.", "cell": "Number 2 of 6. One cell's values scatter about the glass's.", "atoms_in_the_cell": {"As": 32, "Ge": 17, "Se": 30, "Te": 24}, "structure": {"method": "A learned potential's quench, last relaxed in r²SCAN+rVV10 by our DFT code.", "cubic_cell_side_angstrom": 14.522, "positions_angstrom": {"As": [[2.56, 3.39, 3.37], [12.92, 7.48, 9.93], [3.7, 1.25, 10.05], [7.76, 9.1, 5.04], [1.51, 7.57, 11.5], [7.35, 4.38, 4.81], [12.2, 1.54, 9.32], [9.39, 5.35, 11.69], [10.53, 1.46, 0.01], [13.4, 1.0, 7.13], [7.19, 11.47, 4.68], [2.08, 0.17, 8.46], [8.26, 10.23, 11.17], [4.39, 14.12, 3.06], [8.98, 1.79, 6.77], [5.41, 11.73, 11.67], [13.92, 0.16, 0.16], [9.59, 3.72, 0.67], [13.73, 6.95, 1.18], [2.64, 7.44, 5.15], [0.44, 8.54, 5.48], [11.86, 8.52, 7.89], [9.05, 13.26, 9.55], [3.22, 5.06, 1.6], [1.85, 5.29, 10.42], [9.58, 12.14, 4.3], [4.76, 3.68, 12.6], [7.75, 6.89, 12.77], [9.03, 12.48, 11.95], [2.54, 13.31, 4.59], [5.31, 5.85, 5.06], [8.68, 10.89, 8.8]], "Ge": [[2.87, 7.33, 2.66], [1.03, 8.64, 1.59], [10.05, 10.76, 2.28], [7.01, 1.38, 11.53], [12.17, 12.31, 7.0], [6.81, 11.88, 2.27], [4.62, 8.26, 11.85], [5.9, 8.96, 6.64], [12.14, 6.63, 6.32], [12.96, 4.65, 7.48], [6.41, 7.62, 3.65], [10.34, 6.39, 3.11], [2.55, 1.13, 2.23], [7.69, 1.06, 3.93], [10.57, 7.34, 10.82], [13.58, 9.81, 13.13], [11.89, 11.8, 13.41]], "Se": [[11.37, 4.39, 2.21], [0.82, 0.19, 3.62], [5.58, 1.52, 13.41], [13.77, 9.65, 10.61], [6.42, 7.16, 10.78], [13.32, 7.38, 13.4], [10.26, 9.27, 12.15], [7.49, 14.5, 6.04], [10.02, 6.01, 5.44], [8.1, 10.38, 0.92], [3.13, 8.8, 10.11], [10.87, 10.69, 5.76], [11.49, 3.81, 9.12], [10.69, 5.28, 13.72], [4.07, 3.19, 8.59], [13.66, 13.4, 12.7], [7.4, 3.6, 7.09], [6.92, 13.06, 13.02], [0.21, 3.52, 2.78], [5.29, 9.95, 13.36], [13.79, 6.6, 4.59], [11.61, 14.38, 5.99], [9.68, 2.26, 4.49], [12.73, 2.21, 14.04], [4.89, 8.46, 2.03], [13.08, 2.98, 5.81], [5.72, 6.67, 7.28], [3.27, 6.65, 13.01], [6.0, 2.73, 3.64], [4.53, 12.24, 1.56]], "Te": [[14.27, 4.33, 11.61], [3.12, 12.89, 12.09], [8.01, 6.35, 2.04], [0.02, 1.81, 10.62], [3.76, 0.34, 6.34], [2.21, 3.07, 6.78], [6.03, 10.74, 8.49], [8.08, 14.15, 1.83], [11.55, 12.39, 9.58], [0.17, 11.91, 6.83], [3.67, 9.79, 5.57], [11.59, 8.65, 2.64], [1.83, 1.16, 14.24], [9.48, 7.5, 8.44], [0.96, 5.49, 7.89], [0.35, 10.26, 3.52], [1.93, 12.32, 9.58], [6.25, 5.2, 14.16], [12.05, 12.25, 1.51], [5.97, 14.49, 9.52], [1.53, 10.2, 14.1], [9.66, 1.41, 11.94], [6.36, 3.76, 10.54], [0.79, 4.76, 0.58]]}}, "density": {"method": "The volume that VASP's r²SCAN+rVV10 gave after the learned potential's quench.", "known_error": "It was about 4% under the measured density in 32 chalcogenide glasses and films.", "g_per_cm3": 4.91}, "thermal_conductivity": {"method": "Calculated by the harmonic theory of Allen and Feldman, in r²SCAN+rVV10 without spin, by our plane-wave PAW DFT code. That relaxed the cell's atoms again at its volume, to 0.003 eV/Å, and found its force constants by perturbation theory, at 300 eV and Γ. They were interpolated to 4×4×4 wavevectors, with the long-ranged forces of the Born charges. A mode's diffusivity sums its couplings to the others by the heat flux, and we gave that sum's delta function a Gaussian's standard deviation of 0.36 meV, which is four spacings of the lower half of the modes. The modes have Bose–Einstein statistics, and the structure is frozen at every temperature. Anharmonicity, the long free paths of sound waves, any electrons' heat and a film's interfaces are left out.", "known_error": "It usually reads low, and it failed its check on changes. For about 35 chalcogenide glasses and films at room temperature, it gave a median of about 0.75 of the measured value, and 0.6 to 1.15 for eight in ten. Most bulk selenides read about 0.7, as did Ge₂Sb₂Te₅, the best-measured film, while one laboratory's films and two Te-rich glasses mostly read high. It followed the changes among bulk Ge–Ga–Se glasses, but among like tellurides it did worse than assuming none. Other temperatures are unchecked, and many such glasses soften or crystallise below 600 K.", "at_300_k_w_per_m_k": 0.148, "along_x_y_and_z_at_300_k_w_per_m_k": [0.155, 0.159, 0.129], "by_temperature_w_per_m_k": {"100 K": 0.135, "150 K": 0.142, "200 K": 0.145, "250 K": 0.147, "300 K": 0.148, "400 K": 0.148, "500 K": 0.149, "600 K": 0.149}}, "dielectric_response": {"method": "Perturbation theory in r²SCAN+rVV10 by our DFT code, on one shifted k-point, with the ions' part from the harmonic modes at Γ. One soft mode can dominate that part in a cell.", "known_error": "These weren't checked against measurements, and defect levels in a quenched cell's gap can inflate them. In 99 chalcogenide cells the electronic constant was a median 6% above that of a method in VASP, and the static one 9%. In this cell, the program warned that the k-points may be too few for this response.", "electronic_dielectric_constant": 11.6, "static_dielectric_constant": 16.4, "mean_born_charges_e": {"As": 0.84, "Ge": 2.13, "Se": -1.44, "Te": -0.83}}, "run_times": ["r²SCAN+rVV10 relaxation, perturbation theory with a field and Allen–Feldman sums in our DFT code (103 atoms): 2,254 s on 16 vCPUs (AMD EPYC)."]}